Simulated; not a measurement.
{"material": "amorphous SiO₂/largely crystalline HfO₂ with an oxide layer of 75% Y and 25% Tl", "family": "dipole layers between amorphous silica and largely crystalline hafnia", "design": {"dopant": "Tl", "codopant": "Y", "share": 75}, "added_cations_1e14_per_cm2": {"Tl": 1.81, "Y": 5.44}, "method": "Learned potentials made this structure. NEP89 quenched the two films, and PET-MAD relaxed them, and then, with every mass set to 25 u, melted the middle of the stack at 5000 K, held it at 3200 K for 4.5 ps, cooled it to 1400 K in 9 ps and then to 100 K, and relaxed it. r²SCAN at 500 eV (PAW, Γ point, dipole correction) then relaxed it for up to 12 steps, towards 0.12 eV/Å. Atoms tagged 0 stayed where the potentials put them, and those tagged 2 moved as one body. The undoped stacks' and crystalline oxides' values were calculated beforehand in the DFT code, with the same PAW files. A threshold shift is the vacuum step of a blank, which is the same stack with a layer of HfO₂, less this stack's.", "check_against_measurements": "This method missed its check: for six elements, differences between mean shifts were 0.32 V off, where 0.25 was allowed and predicting no change gives 0.44. That supports a large change's direction, and not its size. The other quantities are unchecked. No measured shift was compared for Tl. Measured with Y alone, in other stacks: −0.14 V for 0.1 nm of its oxide, and −0.22 V for 0.7 nm (Zheng et al., IEEE Transactions on Electron Devices, 2022).", "limits": "There is no silicon channel, gate metal or fixed charge, and the layer was put at the interface by hand. The potentials have no explicit long-range electrostatics. PET-MAD's energies favour large dipoles more than r²SCAN's do, so it probably exaggerates differences between layers. The slab's free faces can set its gap. The melt's height is fixed by an assumed volume for each oxide, which the added thickness mostly repeats.", "note": "This is one small glass. Its step scatters from glass to glass by 0.6 to 1.2 V, depending on the layer, so only the mean of many is a prediction. A state's shares are as the DFT code divides it among the atoms, and another division would give other shares.", "zero_of_the_shifts": "The blank only adds HfO₂ to HfO₂, which should shift nothing, yet its vacuum step lies 0.26 ± 0.05 V from that of the stack with no layer, for an unknown cause. So the zero of these shifts is unsure by about that much, and those from the blank were mostly more negative than the measured ones.", "threshold_shift_of_all_cells_V": {"mean": -0.614, "standard_error": 0.071, "cells": 126, "mean_from_the_stack_with_no_layer": -0.345}, "r2SCAN": {"vacuum_step_hafnia_less_silica_eV": -0.374, "slab_gap_eV": 4.246, "highest_filled_state_shares": {"Si": 0.01, "O": 0.87, "Hf": 0.01, "Tl": 0.09, "Y": 0.01}, "lowest_empty_state_shares": {"Si": 0.08, "O": 0.45, "Hf": 0.01, "Tl": 0.46, "Y": 0.01}, "threshold_shift_V": -1.768, "largest_force_left_eV_per_angstrom": 0.095, "dopants": {"Tl": {"effective_coordination_number": 2.55, "oxygen_bond_angstrom": 2.548, "share_of_its_oxygens_on_Si": 0.86, "share_of_its_oxygens_on_Hf": 0.29}, "Y": {"effective_coordination_number": 5.6, "oxygen_bond_angstrom": 2.275, "share_of_its_oxygens_on_Si": 0.53, "share_of_its_oxygens_on_Hf": 0.67}}, "Si_O_Si_bridges": 39, "oxygens_on_one_Si": 18, "O_O_bonds": 0}, "structure_from_the_learned_potentials": {"cell_angstrom": [10.5, 10.5, 29.0], "elements": "Si Si O O O Si O Si Si O O Si O O Si O O O O O O Si O O Si Si Si Si O O O Si O O O O Si O Si O O O O O Si O O O Si O O Si O Si O O Si O O O Si O Si O O O O O Si O Si O Hf O Hf O O O O O O O O O Hf Hf Hf Hf O O O O O O O Hf Hf Hf O O O O O Hf Hf O O O O Hf O Hf O O O Hf O Hf Hf O Hf O O Hf O O O O Hf Hf Hf O Hf O O O O O Hf O Hf O O O Tl Y O O Y O O Y O O O Y O Y O Y O Tl", "tags": "110100111011100001001011010000100110001000000011011111000101111100111011111111111121212121222112112221222221222212122122121212212121112121111222111111111111111111", "positions_angstrom": [[10.23, 6.069, 13.564], [5.732, 7.502, 9.389], [6.332, 1.3, 5.069], [1.084, 3.338, 14.156], [5.314, 8.679, 8.277], [4.929, 1.329, 5.923], [4.5, 9.389, 14.207], [7.803, 3.173, 10.229], [10.478, 9.308, 15.502], [9.841, 3.925, 6.796], [6.354, 2.412, 10.102], [8.956, 8.964, 13.115], [0.935, 3.522, 11.38], [1.359, 10.039, 5.316], [8.41, 9.022, 7.263], [3.289, 8.158, 5.496], [5.456, 6.79, 6.292], [7.824, 4.156, 11.508], [3.045, 9.826, 7.509], [9.927, 9.384, 6.834], [4.486, 6.613, 9.895], [8.284, 3.799, 7.258], [3.139, 4.943, 12.542], [9.26, 7.406, 13.419], [10.483, 0.13, 5.961], [4.978, 7.995, 14.902], [7.74, 1.018, 5.844], [6.879, 6.454, 6.987], [4.402, 2.863, 6.003], [0.426, 1.409, 6.831], [0.803, 1.05, 10.921], [3.821, 6.833, 6.275], [3.861, 0.31, 5.233], [6.627, 3.662, 13.779], [8.727, 2.279, 13.287], [8.003, 7.577, 6.658], [0.567, 2.962, 7.222], [3.082, 6.84, 7.754], [0.257, 2.445, 10.325], [7.867, 2.301, 6.83], [8.279, 9.181, 8.855], [9.19, 0.723, 5.09], [6.716, 6.516, 8.606], [3.444, 5.372, 5.649], [4.472, 10.071, 8.282], [1.948, 3.514, 6.648], [10.218, 9.804, 13.9], [4.54, 0.219, 9.798], [2.856, 9.693, 5.878], [9.068, 4.928, 13.703], [9.131, 2.247, 10.425], [3.391, 5.781, 8.995], [6.587, 8.123, 10.607], [8.087, 3.791, 13.099], [8.104, 3.951, 8.85], [0.556, 2.949, 8.84], [3.469, 4.04, 6.598], [5.255, 1.139, 12.218], [7.447, 10.14, 6.625], [6.029, 6.943, 14.223], [2.348, 3.319, 15.1], [1.44, 8.585, 15.703], [1.838, 4.942, 11.627], [0.656, 5.94, 12.224], [3.98, 4.497, 8.103], [5.157, 0.792, 7.456], [2.214, 5.406, 10.036], [7.087, 0.136, 10.666], [5.716, 1.014, 10.7], [7.414, 4.981, 6.562], [7.771, 9.231, 10.41], [9.036, 9.065, 11.434], [7.658, 6.775, 19.806], [8.864, 5.155, 16.785], [7.652, 1.508, 19.7], [5.852, 4.978, 16.351], [9.508, 5.59, 19.692], [9.284, 8.056, 20.263], [4.664, 10.247, 19.07], [9.458, 0.4, 19.59], [7.215, 0.095, 18.278], [9.19, 2.812, 20.291], [2.316, 9.585, 23.922], [7.059, 5.014, 19.184], [2.314, 2.901, 22.397], [5.756, 4.042, 18.032], [5.814, 8.15, 22.402], [5.552, 10.151, 17.243], [4.064, 6.746, 21.916], [5.815, 2.344, 20.259], [9.316, 9.581, 23.927], [7.564, 9.268, 22.11], [2.314, 1.525, 23.869], [7.69, 7.596, 18.033], [3.696, 6.975, 15.126], [4.066, 0.235, 23.494], [1.97, 9.613, 17.634], [3.65, 0.904, 14.992], [2.315, 6.775, 23.872], [0.565, 9.268, 22.106], [0.567, 6.747, 21.915], [5.707, 0.934, 15.664], [0.564, 4.018, 22.104], [5.814, 2.902, 22.397], [7.566, 0.234, 23.495], [2.312, 4.333, 23.923], [7.563, 6.748, 21.916], [4.279, 2.596, 18.15], [4.063, 1.497, 21.913], [7.565, 5.485, 23.495], [0.567, 1.496, 21.911], [9.315, 2.9, 22.396], [7.516, 2.779, 18.12], [5.816, 4.329, 23.926], [3.56, 10.34, 16.667], [4.064, 5.485, 23.498], [7.566, 1.496, 21.912], [2.017, 6.657, 16.253], [0.565, 5.484, 23.494], [9.315, 6.772, 23.87], [0.47, 1.672, 19.788], [4.065, 4.019, 22.109], [3.18, 7.889, 17.778], [9.315, 8.15, 22.401], [1.993, 0.452, 19.143], [4.068, 9.271, 22.105], [9.315, 1.52, 23.865], [4.199, 5.253, 18.852], [2.316, 8.151, 22.4], [3.989, 1.431, 19.772], [0.566, 0.235, 23.493], [0.304, 3.022, 18.289], [4.024, 7.111, 19.48], [0.194, 10.441, 16.67], [5.814, 9.579, 23.931], [9.158, 8.497, 15.95], [9.315, 4.331, 23.924], [2.326, 2.758, 20.231], [9.06, 4.146, 18.371], [1.419, 5.829, 18.148], [0.52, 6.93, 19.692], [5.816, 1.519, 23.864], [7.565, 4.019, 22.107], [5.812, 6.77, 23.872], [0.842, 9.364, 9.826], [4.799, 4.967, 14.216], [5.766, 8.394, 16.312], [2.315, 2.125, 16.208], [7.61, 6.695, 16.0], [5.812, 7.708, 20.192], [2.682, 4.684, 15.965], [0.47, 1.589, 13.135], [2.324, 7.73, 20.328], [0.523, 8.356, 18.325], [3.811, 2.918, 14.412], [6.78, 1.168, 13.767], [2.246, 0.516, 13.703], [9.046, 9.306, 18.121], [0.607, 6.208, 14.903], [2.371, 3.803, 18.091], [7.631, 9.69, 13.566], [3.045, 9.127, 12.371]]}, "structure_after_r2SCAN": {"cell_angstrom": [10.5, 10.5, 29.0], "elements": "Si Si O O O Si O Si Si O O Si O O Si O O O O O O Si O O Si Si Si Si O O O Si O O O O Si O Si O O O O O Si O O O Si O O Si O Si O O Si O O O Si O Si O O O O O Si O Si O Hf O Hf O O O O O O O O O Hf Hf Hf Hf O O O O O O O Hf Hf Hf O O O O O Hf Hf O O O O Hf O Hf O O O Hf O Hf Hf O Hf O O Hf O O O O Hf Hf Hf O Hf O O O O O Hf O Hf O O O Tl Y O O Y O O Y O O O Y O Y O Y O Tl", "tags": "110100111011100001001011010000100110001000000011011111000101111100111011111111111121212121222112112221222221222212122122121212212121112121111222111111111111111111", "positions_angstrom": [[10.046, 5.957, 13.425], [5.712, 7.488, 9.385], [6.332, 1.3, 5.069], [0.88, 3.178, 13.96], [5.314, 8.679, 8.277], [4.929, 1.329, 5.923], [4.3, 9.189, 13.985], [7.74, 3.102, 10.173], [10.257, 9.117, 15.443], [9.841, 3.925, 6.796], [6.278, 2.375, 10.013], [8.794, 8.854, 13.056], [0.837, 3.46, 11.298], [1.359, 10.039, 5.316], [8.41, 9.022, 7.263], [3.289, 8.158, 5.496], [5.456, 6.79, 6.292], [7.726, 4.052, 11.465], [3.045, 9.826, 7.509], [9.927, 9.384, 6.834], [4.464, 6.595, 9.882], [8.284, 3.799, 7.258], [2.981, 4.856, 12.454], [9.073, 7.282, 13.263], [10.483, 0.13, 5.961], [4.759, 7.798, 14.695], [7.74, 1.018, 5.844], [6.879, 6.454, 6.987], [4.402, 2.863, 6.003], [0.426, 1.409, 6.831], [0.722, 0.961, 10.82], [3.821, 6.833, 6.275], [3.861, 0.31, 5.233], [6.483, 3.532, 13.721], [8.571, 2.148, 13.23], [8.003, 7.577, 6.658], [0.567, 2.962, 7.222], [3.082, 6.84, 7.754], [0.184, 2.373, 10.271], [7.867, 2.301, 6.83], [8.279, 9.181, 8.855], [9.19, 0.723, 5.09], [6.716, 6.516, 8.606], [3.444, 5.372, 5.649], [4.472, 10.071, 8.282], [1.948, 3.514, 6.648], [10.044, 9.662, 13.858], [4.471, 0.202, 9.79], [2.856, 9.693, 5.878], [8.9, 4.82, 13.625], [9.06, 2.157, 10.349], [3.364, 5.77, 8.988], [6.557, 8.109, 10.604], [7.941, 3.66, 13.047], [8.104, 3.951, 8.85], [0.556, 2.949, 8.84], [3.469, 4.04, 6.598], [5.186, 1.122, 12.186], [7.447, 10.14, 6.625], [5.822, 6.748, 14.032], [2.139, 3.128, 14.905], [1.204, 8.384, 15.631], [1.694, 4.877, 11.531], [0.488, 5.863, 12.09], [3.98, 4.497, 8.103], [5.157, 0.792, 7.456], [2.142, 5.395, 9.971], [7.02, 0.127, 10.624], [5.65, 1.0, 10.673], [7.414, 4.981, 6.562], [7.722, 9.23, 10.391], [8.983, 9.065, 11.404], [7.307, 6.511, 19.593], [8.544, 4.902, 16.569], [7.275, 1.28, 19.506], [5.541, 4.768, 16.206], [9.152, 5.351, 19.458], [8.913, 7.81, 20.05], [4.174, 9.984, 18.865], [9.086, 0.187, 19.408], [6.816, -0.195, 18.179], [8.807, 2.594, 20.079], [1.928, 9.343, 23.709], [6.726, 4.736, 18.987], [1.925, 2.658, 22.184], [5.405, 3.776, 17.852], [5.425, 7.907, 22.189], [5.188, 9.883, 17.1], [3.676, 6.504, 21.703], [5.435, 2.124, 20.042], [8.927, 9.339, 23.714], [7.175, 9.026, 21.896], [1.925, 1.282, 23.656], [7.372, 7.35, 17.836], [3.473, 6.796, 14.931], [3.678, -0.007, 23.281], [1.744, 9.351, 17.573], [3.42, 0.693, 14.804], [1.926, 6.533, 23.659], [0.176, 9.026, 21.893], [0.179, 6.505, 21.702], [5.424, 0.712, 15.57], [0.176, 3.776, 21.891], [5.426, 2.659, 22.184], [7.177, -0.008, 23.282], [1.923, 4.091, 23.71], [7.174, 6.506, 21.703], [3.919, 2.326, 17.94], [3.675, 1.255, 21.7], [7.176, 5.242, 23.282], [0.178, 1.254, 21.698], [8.926, 2.658, 22.183], [7.161, 2.504, 17.887], [5.427, 4.087, 23.713], [3.222, 10.091, 16.431], [3.675, 5.242, 23.284], [7.177, 1.254, 21.699], [1.832, 6.455, 16.102], [0.177, 5.242, 23.281], [8.926, 6.529, 23.656], [0.088, 1.461, 19.581], [3.676, 3.777, 21.895], [2.945, 7.625, 17.629], [8.926, 7.908, 22.188], [1.628, 0.26, 18.996], [3.679, 9.029, 21.892], [8.926, 1.278, 23.652], [3.86, 4.953, 18.688], [1.927, 7.909, 22.186], [3.592, 1.208, 19.575], [0.177, -0.007, 23.28], [-0.054, 2.788, 18.072], [3.668, 6.791, 19.355], [-0.059, 10.241, 16.609], [5.425, 9.336, 23.718], [8.92, 8.292, 15.806], [8.927, 4.089, 23.711], [1.948, 2.557, 20.021], [8.699, 3.892, 18.153], [1.14, 5.608, 17.977], [0.169, 6.682, 19.487], [5.427, 1.277, 23.651], [7.177, 3.777, 21.894], [5.423, 6.528, 23.658], [0.77, 9.276, 9.679], [4.6, 4.775, 14.079], [5.51, 8.187, 16.114], [2.036, 1.91, 15.976], [7.351, 6.486, 15.811], [5.447, 7.441, 19.976], [2.453, 4.478, 15.79], [0.269, 1.39, 13.024], [1.957, 7.515, 20.122], [0.213, 8.132, 18.166], [3.605, 2.718, 14.247], [6.636, 1.066, 13.778], [2.066, 0.305, 13.46], [8.721, 9.07, 17.981], [0.423, 6.065, 14.751], [2.015, 3.555, 17.874], [7.459, 9.578, 13.482], [2.815, 8.906, 12.209]]}, "run_times": ["melt and quench of 2 cells with the learned potential PET-MAD, 64 runs (162 atoms): 1,993 to 5,493 s each on 4 vCPUs (AMD EPYC, Intel Xeon).", "r²SCAN relaxation, 126 runs (162 atoms): 98 to 1,571 s each on 16 vCPUs (AMD EPYC, Intel Xeon).", "HSE06 single point, 3 runs (162 atoms): 834 to 1,563 s each on 16 vCPUs (Intel Xeon)."]}